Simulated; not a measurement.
{"formula": "C16H38N4O4", "space_group": "P-1", "property": "relaxed structure and formation energy", "method": {"name": "r²SCAN+rVV10", "program": "dft", "known_error": "On molecular and organic crystals with hydrogen in our tests, none with a Hubbard U, it put 14 formation energies 0.1 eV per atom below their measured enthalpies, and made volumes 5% too small, on average. Its competing phases and elements may have used any of our builds. Put on one zero, their energies agreed within 0.13 meV per atom in nine of ten, but about one magnetic run in fifty ended in another state."}, "notes": ["The hull is built from a list of measured and predicted phases of these elements, in the same method. Most of those were relaxed by a learned potential and then loosely by DFT, which in a few left the potential's cell as it was.", "The formation energy leaves out zero-point energy, which matters with so much hydrogen, and in our tests those of compounds rich in N–H bonds lay 0.06 to 0.19 eV per atom below their measured enthalpies.", "The cohesive energy is relative to free atoms, and not to free molecules.", "An organic compound can lie far above the hull and still keep, since its bonds change only over high barriers.", "The groups are judged by their atoms' distances, and leave out bonds to metals.", "A label such as C1 counts that element's sites, in the structure's order.", "The formation energy is relative to graphite, H₂ molecules, O₂ molecules and N₂ molecules.", "Our list of phases has no other structure of this formula, so none was compared.", "In a crystal of molecules, the gap in r²SCAN+rVV10 was typically 35 to 45% narrower than by G₀W₀ in our tests."], "structure": {"cell": {"a": 5.107, "b": 7.286, "c": 13.186, "alpha": 97.2, "beta": 98.46, "gamma": 104.23}, "sites": [["C", "2i", 0.0155, 0.2451, 0.429], ["C", "2i", 0.0522, 0.299, 0.0798], ["C", "2i", 0.1162, 0.4535, 0.0125], ["C", "2i", 0.2222, 0.0507, 0.1707], ["C", "2i", 0.2864, 0.2073, 0.1047], ["C", "2i", 0.3678, 0.2829, 0.7143], ["C", "2i", 0.3942, 0.8039, 0.2612], ["C", "2i", 0.4557, 0.9575, 0.1931], ["H", "2i", 0.0027, 0.36, 0.1527], ["H", "2i", 0.0343, 0.9406, 0.1313], ["H", "2i", 0.134, 0.8127, 0.9596], ["H", "2i", 0.1424, 0.5542, 0.637], ["H", "2i", 0.1638, 0.3906, 0.9396], ["H", "2i", 0.205, 0.4582, 0.3598], ["H", "2i", 0.1778, 0.1117, 0.2444], ["H", "2i", 0.2226, 0.9567, 0.507], ["H", "2i", 0.1783, 0.1695, 0.6808], ["H", "2i", 0.2102, 0.6895, 0.2228], ["H", "2i", 0.304, 0.5644, 0.0511], ["H", "2i", 0.3373, 0.1475, 0.0318], ["H", "2i", 0.3973, 0.8031, 0.5624], ["H", "2i", 0.3329, 0.3615, 0.7852], ["H", "2i", 0.3484, 0.8667, 0.3342], ["H", "2i", 0.375, 0.3407, 0.5739], ["H", "2i", 0.3562, 0.9316, 0.7688], ["H", "2i", 0.4723, 0.3183, 0.1451], ["H", "2i", 0.4996, 0.8946, 0.1195], ["O", "2i", 0.2312, 0.1919, 0.4548], ["O", "2i", 0.419, 0.4176, 0.6441], ["N", "2i", 0.0187, 0.3865, 0.3729], ["N", "2i", 0.2196, 0.8393, 0.5419]], "relaxed_in": "r²SCAN+rVV10", "before_relaxation": {"source": "a measured one from the Crystallography Open Database", "space_group": "P-1", "cell": {"a": 5.205, "b": 7.417, "c": 13.638, "alpha": 95.68, "beta": 97.55, "gamma": 101.48}, "sites": [["C", "2i", 0.0203, 0.2452, 0.4304], ["C", "2i", 0.0559, 0.3029, 0.0805], ["C", "2i", 0.1121, 0.4497, 0.0113], ["C", "2i", 0.2224, 0.0547, 0.1709], ["C", "2i", 0.2798, 0.2026, 0.1029], ["C", "2i", 0.3812, 0.2853, 0.7147], ["C", "2i", 0.3924, 0.8102, 0.2632], ["C", "2i", 0.4467, 0.9541, 0.1924], ["H", "2i", 0.0216, 0.3615, 0.1429], ["H", "2i", 0.063, 0.9647, 0.1404], ["H", "2i", 0.1035, 0.7876, 0.9494], ["H", "2i", 0.1196, 0.5763, 0.6402], ["H", "2i", 0.1465, 0.3911, 0.949], ["H", "2i", 0.1715, 0.4432, 0.3617], ["H", "2i", 0.1878, 0.112, 0.2335], ["H", "2i", 0.2171, 0.9288, 0.5114], ["H", "2i", 0.2198, 0.1924, 0.6906], ["H", "2i", 0.234, 0.718, 0.2341], ["H", "2i", 0.2715, 0.5401, 0.0412], ["H", "2i", 0.3157, 0.1454, 0.0405], ["H", "2i", 0.3516, 0.7986, 0.5644], ["H", "2i", 0.3564, 0.3534, 0.776], ["H", "2i", 0.3584, 0.8702, 0.3252], ["H", "2i", 0.3835, 0.3528, 0.5859], ["H", "2i", 0.3926, 0.9554, 0.7791], ["H", "2i", 0.4387, 0.2929, 0.1336], ["H", "2i", 0.4774, 0.8935, 0.13], ["O", "2i", 0.2292, 0.1906, 0.4571], ["O", "2i", 0.4239, 0.4109, 0.6421], ["N", "2i", 0.0246, 0.3875, 0.3777], ["N", "2i", 0.2099, 0.8371, 0.5457]]}}, "values": {"formation_energy_eV_per_atom": -0.343, "energy_above_hull_meV_per_atom": 55, "cohesive_energy_eV_per_atom": 4.26, "band_gap_eV": 6.03, "gap_is_direct": false, "least_direct_gap_eV": 6.05, "density_g_per_cm3": 1.26, "volume_Å3_per_atom": 7.48, "magnetic_order": "none", "covalent_groups_of_non_metals_per_formula_unit": {"CH4N2O": 2, "C14H30O2": 1}, "dimensions_of_bonding": 0, "is_polar": false, "nearest_neighbours_Å": {"H–O": 0.98, "H–N": 1.01, "C–H": 1.09, "C–O": 1.27}, "neighbours": {"C1": "1 O at 1.27 Å and 2 N at 1.34 Å", "C2, C3, C4, C5, C7 and C8": "2 H at 1.10 Å (106 to 107° apart) and 2 C at 1.52 Å (C–C–C 112 to 114°)", "C6": "2 H at 1.09 and 1.10 Å (108° apart), 1 O at 1.43 Å and 1 C at 1.52 Å (O–C–C 112°)", "H1, H2, H3, H5, H7, H9, H10, H11, H12, H14, H15, H17, H18 and H19": "1 C at 1.09 to 1.10 Å", "H4, H6, H8 and H13": "1 N at 1.01 to 1.02 Å, facing 1 O at 1.92 to 1.94 Å (N–H···O 151 to 174°)", "H16": "1 O at 0.98 Å, facing 1 O at 1.74 Å (O–H···O 169°)", "O1": "1 C at 1.27 Å", "O2": "1 H at 0.98 Å and 1 C at 1.43 Å", "N1 and N2": "2 H at 1.01 to 1.02 Å (120° apart) and 1 C at 1.34 Å"}, "lowest_mixture_of_other_formulas": [{"formula": "NH3·H2O", "space_group": "Pbca", "share_of_atoms": 0.452, "formation_energy_eV_per_atom": -0.675}, {"formula": "CH4", "space_group": "I-43m", "share_of_atoms": 0.363, "formation_energy_eV_per_atom": -0.258, "structure_is_from": "the Materials Project"}, {"formula": "C", "share_of_atoms": 0.185}], "energy_above_that_mixture_meV_per_atom": 55}, "measured": ["Measured at an unlisted temperature: a = 5.205 Å, b = 7.417 Å, c = 13.638 Å, α = 95.68°, β = 97.55° and γ = 101.48° (New Journal of Chemistry, 2011; COD 7052666). The relaxed volume is 8.6% smaller. In the measured cell, the relaxed fractional coordinates put every atom but H within 0.08 Å of its measured place, and every H within 0.26 Å. A measured place of H is often rough, above all where it was found with X-rays, which hardly see H and put it too near the atom that it is bonded to."], "notes_on_the_results": {"notes": ["DFT reaches this structure both by itself and after a learned potential has taken the relaxation's first steps. No distortion of lower symmetry was looked for, except any that an order of spins or orbitals brings, so the crystal may be unstable against one.", "Its volume ends 9% smaller than in the measured structure from which it began. The calculation leaves out thermal and zero-point expansion.", "The strongest bonds, judged by their lengths, form separate C₁₄H₃₀O₂ and CH₄ON₂ groups, and the shortest contact between those is H–O at 1.74 Å. Between atoms other than H it is O–O at 2.71 Å.", "No moments survive from a start with parallel spins.", "The band gap is indirect, from a point near k = (0.38, 0.33, −0.29) to a point near k = (0, 0.17, 0.25). The least direct gap lies at a point near k = (−0.02, 0.21, 0.25). Here k is in the reciprocal axes of the conventional cell."]}, "run_times": {"relaxation_and_ground_state": ["The learned potential PET-MAD, first guess at the structure, which DFT may not use (62 atoms): 38 s on 4 vCPUs (AMD EPYC).", "r²SCAN+rVV10 single point, 2 runs (62 atoms, 24 k-points, spin-polarised): 13 to 14 s each on 16 vCPUs (AMD EPYC).", "r²SCAN+rVV10 relaxation, 5 runs (62 atoms): from 7 s (16 k-points, 2 steps) to 29 s (24 k-points, 14 steps) on 16 vCPUs (AMD EPYC), summing to 77 s.", "r²SCAN+rVV10 single point with band energies, 3 runs (62 atoms, 24 k-points): from 10 s (bands at 38 k-points) to 18 s (bands at 70 k-points) on 16 vCPUs (AMD EPYC), summing to 38 s.", "Together these used 40 vCPU-minutes."]}}